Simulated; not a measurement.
{"formula": "CaCr2F12", "space_group": "P-1", "property": "lattice thermal conductivity", "of": {"temperature_K": 300}, "method": {"name": "the phonons' Boltzmann equation by relaxation times, with three-phonon and isotope scattering but none by spins, and wave-like tunnelling between branches, on forces from r²SCAN+U+rVV10", "program": "The DFT code and phono3py 4.13, with our own scripts for the force constants", "known_error": "In our tests near 300 K, some in PBEsol, crystals that were too anharmonic for this method or had imaginary modes came out at 0.3 to 4 times the measured value."}, "notes": ["The crystal is taken as perfectly ordered, and any mixing of its elements on one kind of site, as in a solid solution, would usually lower the conductivity, and greatly if their masses differ widely.", "The forces are those of the ferromagnetic state that was calculated, at 0 K. Heat that the spins carry is left out, and so is their scattering of phonons. That scattering would lower the lattice's part, above all where the spins are disordered. In our test at 300 K, MnF₂, MnO and MnTe, and NiO and Fe₂O₃ with a U, came out at 0.7 to 1.4 times their measured conductivities, but Cr₂O₃ at 3.4 times.", "An element's sites are numbered in the order in which the structure lists them.", "Wavevectors q are in the reciprocal axes of the conventional cell.", "The remaining notes are on the crystal's structure and ground state.", "In our tests on five chlorides and bromides, the gap in r²SCAN with a U was up to 1.5 eV too narrow. We have tested no fluoride, whose gap may be several eV too narrow.", "r²SCAN+U+rVV10 can choose the wrong magnetic order, or give one to a crystal that really has none."], "caution": "Some of these results are doubtful; see the notes after them.", "structure": {"cell": {"a": 4.861, "b": 5.341, "c": 8.671, "alpha": 74.8, "beta": 90.55, "gamma": 64.96}, "sites": [["Ca", "1a", 0, 0, 0], ["Cr", "2i", 0.2441, 0.5215, 0.7241], ["F", "2i", 0.0161, 0.2752, 0.1542], ["F", "2i", -0.0031, 0.7358, 0.549], ["F", "2i", 0.0424, 0.2988, 0.7719], ["F", "2i", 0.4161, 0.7449, 0.7138], ["F", "2i", 0.4871, 0.2878, 0.6303], ["F", "2i", 0.5042, 0.718, 0.0821]], "relaxed_in": "r²SCAN+U+rVV10 (U = 1 eV on Cr)", "starting_structure": "a calculated one from the Materials Project"}, "values": {"conductivity_W_per_m_K": null}, "ground_state": {"method": "r²SCAN+U+rVV10", "program": "dft", "energy_above_hull_meV_per_atom": 0, "magnetic_order": "ferromagnetic", "kind_of_order_is_decided_in_this_method": false}, "notes_on_the_results": {"notes": ["Those differ slightly, which adds to the error of any difference between the runs, and can by itself fail a check.", "The conductivity isn't settled, since the fitted force constants give imaginary phonons, among them one of 27i cm⁻¹ at q = (1/2, 1/2, 1/2) (in the Brillouin zone of P-1), with 61% of its kinetic energy on F (22% on F3 and 17% on F6), 26% on Ca and 14% on Cr, so the crystal may be unstable at 0 K in this method, though the error from the fit or the k-points can be as large in a soft mode.", "With the imaginary modes simply left out, phono3py gives 0.80 W/(m K) at 300 K, as a mean over directions, with principal values from 0.74 to 0.87. That is by relaxation times and tunnelling, and without four-phonon scattering. It may be far off, and counts as no value. In our test in DFT, five real crystals with modes of up to 110i cm⁻¹ came out at 0.3 to 1.9 times their measured conductivities.", "Its harmonic spectrum, by frozen waves, leaves it unsettled whether any mode is imaginary. The lowest came out at 14i cm⁻¹ at q = (1/2, 1/2, 1/2).", "The remaining notes are on the crystal's structure and ground state.", "The magnetic order is undecided, since the lowest states are too close to rank with confidence."]}, "run_times": {"this_property": ["Drawing of randomly displaced supercells: 3 s on 4 vCPUs (AMD EPYC).", "r²SCAN+U+rVV10 single point, 144 runs (spin-polarised): from 19 s (45 atoms, 2×2×2 k-mesh) to 4.3 min (75 atoms, 18 k-points) on 16 vCPUs, summing to 3.2 h.", "r²SCAN+U+rVV10 single point, 2 runs (8 k-points, spin-polarised): 6.9 min (75 atoms) and 15 min (60 atoms) on 16 vCPUs (AMD EPYC).", "PBEsol+U single point, 4 runs (15 atoms, spin-polarised): from 11 s (24 k-points, light settings) to 18 s (60 k-points) on 4 vCPUs (AMD EPYC), summing to 56 s.", "PBEsol+U single point (15 atoms, 192 k-points, spin-polarised): 20 s on 16 vCPUs (AMD EPYC).", "PBEsol+U search for the lowest filling of the orbitals, 2 runs (15 atoms, spin-polarised, light settings): 9 s (12 k-points) and 90 s (18 k-points) on 4 vCPUs (AMD EPYC).", "PBEsol+U relaxation, 3 runs (15 atoms, spin-polarised): from 18 s (90 k-points, 2 steps) to 73 s (108 k-points, 17 steps) on 16 vCPUs (AMD EPYC), summing to 1.9 min.", "PBEsol+U single point with band energies, 2 runs (15 atoms, 168 k-points, spin-polarised): 18 s (bands at 29 k-points) and 42 s (bands at 286 k-points) on 16 vCPUs (AMD EPYC).", "PBEsol+U DFPT permittivity and Born charges with their ground state (15 atoms, 108 k-points, further k-points of its own for the field's response, spin-polarised): 1.8 min on 16 vCPUs (AMD EPYC).", "phono3py, harmonic phonons, after a fit of force constants to given forces (15 atoms, 495 q-points): 4.0 min on 16 vCPUs (Intel Xeon).", "phono3py, phonon Boltzmann transport by relaxation times with three-phonon scattering, after a fit of force constants to given forces (15 atoms, 495 q-points): 7.1 min on 16 vCPUs (Intel Xeon).", "Together these used 62 vCPU-hours."]}}